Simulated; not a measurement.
{"material": "amorphous In₁₆Se₇₃S₁₁", "nominal_atomic_percent": {"In": 16.0, "S": 11.0, "Se": 73.0}, "how_its_cells_were_made": "A learned potential (a NEP) cooled 6 melts of about 100 atoms (starting temperature 1200 K) at 0.7 to 2.1 K/ps, under 0.3 GPa, and another, PET-MAD, annealed them. VASP, in r²SCAN+rVV10 without spin, then relaxed each glass's atoms and volume at 0 K. The melts were cooled under a load, which was chosen to bring six trial glasses near their measured densities. So fast a quench leaves more disorder than a real glass has, and the composition may really crystallise or unmix.", "cell": "Number 5 of 5. One cell's values scatter about the glass's.", "atoms_in_the_cell": {"In": 16, "S": 11, "Se": 73}, "structure": {"method": "A learned potential's quench, last relaxed in r²SCAN+rVV10 by our DFT code.", "cubic_cell_side_angstrom": 14.283, "positions_angstrom": {"In": [[10.0, 5.66, 10.96], [14.25, 3.8, 6.54], [6.53, 4.48, 11.27], [13.7, 0.73, 4.23], [12.7, 4.73, 3.24], [2.48, 3.28, 3.53], [4.48, 12.15, 6.81], [5.8, 1.03, 9.35], [3.69, 1.71, 12.66], [0.36, 7.96, 4.14], [2.57, 1.09, 6.89], [8.4, 2.85, 14.22], [10.35, 5.97, 0.58], [4.3, 6.57, 4.92], [7.28, 4.6, 7.74], [6.92, 4.92, 2.98]], "S": [[9.59, 13.95, 12.93], [13.36, 11.29, 6.12], [13.09, 13.59, 14.13], [7.24, 8.96, 12.43], [10.63, 7.08, 7.66], [8.6, 0.32, 0.31], [11.07, 8.67, 8.97], [3.47, 9.9, 13.02], [6.76, 9.5, 0.01], [12.5, 4.16, 12.07], [8.65, 13.98, 7.43]], "Se": [[11.1, 12.51, 13.56], [3.6, 0.78, 3.43], [5.2, 11.24, 4.53], [2.81, 5.62, 9.24], [0.9, 7.59, 12.25], [2.94, 12.02, 13.66], [13.21, 5.9, 5.48], [13.6, 5.88, 1.06], [7.7, 5.4, 0.51], [6.02, 7.71, 3.27], [2.2, 9.9, 4.51], [5.74, 12.83, 11.65], [2.07, 3.78, 12.38], [2.31, 6.15, 3.35], [9.1, 6.05, 4.33], [7.73, 7.92, 4.88], [13.27, 8.77, 11.67], [1.98, 0.81, 0.14], [6.57, 13.01, 3.81], [2.52, 3.61, 6.17], [13.39, 8.11, 1.79], [3.84, 14.1, 10.72], [5.0, 10.64, 8.97], [8.21, 10.88, 11.62], [1.98, 8.44, 7.14], [7.71, 6.39, 9.63], [14.05, 11.63, 0.06], [0.51, 2.34, 13.4], [1.99, 8.62, 14.07], [11.56, 12.33, 5.35], [8.65, 11.93, 4.01], [11.0, 3.35, 0.68], [4.22, 7.93, 7.15], [5.12, 12.86, 13.92], [9.34, 11.32, 1.84], [0.25, 11.52, 2.4], [14.08, 12.33, 10.99], [12.28, 2.08, 11.67], [8.95, 3.37, 11.57], [4.34, 4.01, 1.75], [12.03, 2.24, 9.2], [10.11, 10.47, 8.3], [2.55, 10.82, 2.39], [10.61, 7.38, 12.75], [8.59, 9.16, 1.31], [0.12, 2.68, 2.63], [5.26, 1.81, 1.8], [8.31, 0.38, 9.47], [13.03, 9.1, 5.99], [7.43, 2.23, 2.7], [2.7, 10.7, 9.4], [5.25, 3.55, 9.1], [10.62, 3.15, 3.03], [0.92, 6.84, 8.7], [12.38, 0.07, 8.45], [1.97, 12.16, 7.68], [5.84, 4.48, 5.44], [11.96, 13.19, 10.5], [9.43, 3.28, 7.09], [7.95, 10.5, 9.33], [12.07, 13.26, 3.23], [1.34, 1.27, 9.23], [10.79, 7.11, 2.94], [4.65, 5.93, 12.46], [0.24, 3.31, 9.22], [11.66, 5.59, 8.91], [13.93, 10.24, 9.92], [1.67, 13.88, 4.96], [8.47, 1.46, 6.0], [4.19, 7.11, 10.52], [12.44, 2.03, 6.07], [6.14, 2.16, 12.64], [5.1, 0.41, 6.86]]}}, "density": {"method": "The volume that VASP's r²SCAN+rVV10 gave after the learned potential's quench.", "known_error": "It was about 4% under the measured density in 32 chalcogenide glasses and films.", "g_per_cm3": 4.53}, "thermal_conductivity": {"method": "Calculated by the harmonic theory of Allen and Feldman, in r²SCAN+rVV10 without spin, by our plane-wave PAW DFT code. That relaxed the cell's atoms again at its volume, to 0.003 eV/Å, and found its force constants by perturbation theory, at 300 eV and Γ. They were interpolated to 4×4×4 wavevectors. The long-ranged forces of the Born charges are left out in this cell, where the filled and empty levels at that k-point, which may be a defect's, lie within 0.5 eV, and the levels there are smeared by 0.05 eV. A mode's diffusivity sums its couplings to the others by the heat flux, and we gave that sum's delta function a Gaussian's standard deviation of 0.37 meV, which is four spacings of the lower half of the modes. The modes have Bose–Einstein statistics, and the structure is frozen at every temperature. Anharmonicity, the long free paths of sound waves, any electrons' heat and a film's interfaces are left out.", "known_error": "It usually reads low, and it failed its check on changes. For about 35 chalcogenide glasses and films at room temperature, it gave a median of about 0.75 of the measured value, and 0.6 to 1.15 for eight in ten. Most bulk selenides read about 0.7, as did Ge₂Sb₂Te₅, the best-measured film, while one laboratory's films and two Te-rich glasses mostly read high. It followed the changes among bulk Ge–Ga–Se glasses, but among like tellurides it did worse than assuming none. Other temperatures are unchecked, and many such glasses soften or crystallise below 600 K.", "at_300_k_w_per_m_k": 0.148, "along_x_y_and_z_at_300_k_w_per_m_k": [0.174, 0.126, 0.143], "by_temperature_w_per_m_k": {"100 K": 0.137, "150 K": 0.143, "200 K": 0.146, "250 K": 0.147, "300 K": 0.148, "400 K": 0.148, "500 K": 0.149, "600 K": 0.149}}, "notes_on_the_results": {"remarks": ["1 of the 6 melts showed Bragg peaks at first, and ended amorphous only when cooled again, faster.", "One melt gave no relaxation. The relaxation stalled."]}, "run_times": ["r²SCAN+rVV10 relaxation, perturbation theory and Allen–Feldman sums in our DFT code (100 atoms): 1,068 s on 16 vCPUs (AMD EPYC)."]}